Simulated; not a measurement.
{"formula": "Sr3NbO6", "space_group": "P2_1/c", "property": "plasma frequency and Fermi velocity", "method": {"name": "r²SCAN", "program": "The DFT code and BoltzTraP2 26.3.1", "known_error": "In our tests on 28 metals, its plasma frequencies missed the measured ones by 13% in the median and were mostly too high, most of all in the magnets Fe and FeSn, at 1.7 and 2.6 times the measured."}, "notes": ["BoltzTraP2 interpolated the bands from 531 irreducible k-points. The sums over the Fermi surface are at 300 K, without spin–orbit coupling. The plasma frequency is Drude's, unscreened. All electrons are taken to have one mean free path λ, which isn't calculated. Correlations that make electrons heavier are left out.", "These are the figures of the magnetic order that is given, and can change much with that order.", "The remaining notes are on the crystal's structure and ground state.", "Without a U, r²SCAN can turn an insulating oxide or halide with moments into a metal.", "r²SCAN can give a metal moments that are too large, or that the real one lacks, and can choose the wrong order."], "caution": "The crystal's structure or ground state is in some doubt; see the notes after the results.", "structure": {"cell": {"a": 5.885, "b": 6.162, "c": 10.211, "beta": 124.61}, "sites": [["Sr", "2a", 0, 0, 0], ["Sr", "4e", 0.2222, 0.0544, 0.7414], ["Nb", "2d", 0.5, 0, 0.5], ["O", "4e", 0.1797, 0.1767, 0.4521], ["O", "4e", 0.258, 0.7353, 0.4289], ["O", "4e", 0.3923, 0.054, 0.2791]], "relaxed_in": "r²SCAN", "starting_structure": "a calculated one from the Alexandria database"}, "values": {"plasma_frequency_eV": 0.55, "rms_fermi_velocity_1e5_m_per_s": 0.84, "resistivity_times_mean_free_path_1e-16_ohm_m2": 160, "lowest_plasma_frequency_eV": 0.42, "highest_plasma_frequency_eV": 0.67, "resistivity_times_mean_free_path_along_best_axis_1e-16_ohm_m2": 121, "resistivity_times_mean_free_path_along_worst_axis_1e-16_ohm_m2": 223, "spin_polarisation_of_current_percent": -100}, "ground_state": {"method": "r²SCAN", "program": "dft", "energy_above_hull_meV_per_atom": 93, "magnetic_order": "ferromagnetic", "kind_of_order_is_decided_in_this_method": false}, "notes_on_the_results": {"notes": ["The plasma frequency is 0.67 eV at 5° from the normal to the ab plane, 0.52 along b and 0.42 at 5° from a, with a root mean square of 0.55.", "The resistivity times λ is 121 × 10⁻¹⁶ Ω m² at 2° from the normal to the ab plane, 166 along b and 223 at 2° from a, with a harmonic mean of 160.", "The mean plasma frequency is 0.01 eV for the majority spin and 0.54 eV for the minority spin, which add in squares. In these sums the two spins have 0.00 and 0.24 states per eV and atom. With one relaxation time, the current's spin polarisation is 100%, in favour of the minority spin.", "The remaining notes are on the crystal's structure and ground state.", "The magnetic order is undecided, since the lowest states are too close to rank with confidence."]}, "run_times": {"this_property": ["r²SCAN single point with band energies, 5 runs (20 atoms, 294 k-points, spin-polarised): from 33 s (bands at 194 k-points) to 74 s (bands at 320 k-points) on 16 vCPUs, summing to 4.0 min.", "BoltzTraP2, band interpolation and Boltzmann transport, 3 runs (20 atoms): from 5 s (18 bands, 78 irreducible k-points) to 7 s (20 bands, 531 irreducible k-points) on 4 vCPUs (AMD EPYC), summing to 17 s.", "Together these used 66 vCPU-minutes."]}}